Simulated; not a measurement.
{"formula": "Ca3Cu2Ge3", "space_group": "Cmcm", "property": "Bader charges", "method": {"name": "r²SCAN, with Bader's analysis of the density", "program": "our DFT code", "known_error": "In our tests on over 100 crystals, our DFT code's and VASP's mean charges of an element differed by 0.01 e in the median, and by about 0.3 e at most, in perchlorates, where our DFT code's match a calculation with all the electrons."}, "notes": ["Sites are numbered by element in the order of the structure's list, and are given only where an element's atoms differ by 0.05 e or more.", "A Bader charge is not an oxidation state: in a salt it's usually smaller, and in an alloy it also counts how the atoms share the space.", "Our own script averages the atoms' charges, and gives any maximum of the density on a bond between two like atoms of a non-metal or metalloid to those atoms.", "Electrons between the atoms, as in an electride, count as an atom's unless the density has a maximum there."], "structure": {"cell": {"a": 4.313, "b": 10.466, "c": 14.434}, "sites": [["Ca", "4c", 0, 0.1211, 0.25], ["Ca", "8f", 0, 0.4045, 0.11], ["Cu", "8f", 0, 0.2985, 0.5958], ["Ge", "4c", 0, 0.8212, 0.25], ["Ge", "8f", 0, 0.1141, 0.0373]], "relaxed_in": "r²SCAN", "starting_structure": "a calculated one from the Alexandria database"}, "values": {"mean_charges_e": {"Ca": 1.36, "Cu": -0.42, "Ge": -1.07}, "charges_of_unlike_sites_e": {"Ge1": -1.57, "Ge2": -0.82}, "mean_basin_volumes_Å3": {"Ca": 14.1, "Cu": 18.6, "Ge": 27.8}}, "ground_state": {"method": "r²SCAN", "program": "our DFT code", "energy_above_hull_meV_per_atom": 21, "magnetic_order": "none"}, "run_times": {"this_property": ["Our DFT code, r²SCAN single point with Bader charges (16 atoms, 288 k-points): 21 s on 16 vCPUs (AMD EPYC)."]}}